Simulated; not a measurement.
{"formula": "K(O2)F2", "space_group": "C2/m", "property": "magnetic ground state among collinear orders", "method": {"name": "r²SCAN+rVV10", "program": "dft", "known_error": "On insulators without a U in our tests, it told rightly whether a magnet has a net moment or is an antiferromagnet in 124 of 135, missed measured ordered moments by 0.4 μB on average, and gave an order to 9 of 22 that really have none. Its competing phases and elements may have used any of our builds. Put on one zero, their energies agreed within 0.13 meV per atom in nine of ten, but about one magnetic run in fifty ended in another state."}, "notes": ["The moments are spins alone, and a site's is that within a sphere whose radius is about 0.4 of its atom's shortest bond.", "Where the moments lie on non-metals, the gap in r²SCAN+rVV10 can be far narrower than a hybrid functional's."], "caution": "Some of these results are doubtful; see the notes after them.", "structure": {"cell": {"a": 6.445, "b": 4.005, "c": 6.297, "beta": 79.12}, "sites": [["K", "2a", 0, 0, 0], ["O", "4i", 0.409, 0, 0.507], ["F", "4i", 0.302, 0, 0.2189]], "relaxed_in": "r²SCAN+rVV10", "starting_structure": "a calculated one from the Alexandria database"}, "values": {"magnetic_order": "antiferromagnetic", "kind_of_order_is_decided_in_this_method": true, "net_moment_μB_per_formula_unit": 0.0, "site_moments_μB": {"O": [0.31, -0.31], "F": [0.07, -0.07]}, "list_of_orders": [{"order": "the ground state's order (spins opposed in all of the O–O pairs at 2.89 Å, none at 5.34 Å and none at 6.25 Å)", "energy_meV_per_magnetic_atom": -2.4}, {"order": "spins opposed in all of the O–O pairs at 2.89 Å, none at 5.34 Å and all at 6.25 Å", "energy_meV_per_magnetic_atom": -2.3}, {"order": "spins opposed in half of the O–O pairs at 2.89 Å, none at 5.34 Å and none at 6.25 Å", "energy_meV_per_magnetic_atom": -1.2}, {"order": "spins opposed in half of the O–O pairs at 2.89 Å, all at 5.34 Å and all at 6.25 Å", "energy_meV_per_magnetic_atom": -1.2}, {"order": "parallel spins", "energy_meV_per_magnetic_atom": 0}]}, "ground_state": {"method": "r²SCAN+rVV10", "program": "dft", "energy_above_hull_meV_per_atom": 54}, "notes_on_the_results": {"notes": ["By their coarse meshes of k-points, the list's energies can be several meV off.", "Spins are parallel out to 1.16 Å, and opposed in all of the O–O pairs at 2.88 Å and in all at 3.79 Å. The spins form alternating (010) layers, 2.0 Å apart.", "This is the lowest state found from 12 collinear starts. The list's distances and energies, per O, are from rougher runs with fewer k-points, on the structure relaxed from parallel spins. With the two compared states relaxed and with the full k-points, this state lies 2.5 meV per O below parallel spins. The list leaves out further states, from −1.2 up."]}}